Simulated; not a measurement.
{"formula": "Ca2Ni3Ga", "space_group": "P6_3/mmc", "property": "electric field gradients and quadrupole couplings", "method": {"name": "r²SCAN", "program": "our DFT code", "known_error": "In our tests on 74 crystals, 83 quadrupole couplings of various elements lay typically 10% from the measured ones, and within 25% four times in five, though small ones can be far off."}, "notes": ["The gradients are for atoms at rest. Vzz is the tensor's principal value of largest size. A coupling is the size of eQVzz/h, for the isotope's tabulated quadrupole moment Q (Stone, IAEA, INDC(NDS)-0833, 2021).", "The gradient at Ni is less sure than the known error says. In our repeats of gradients over 0.3 × 10²¹ V/m² that passed our other checks, our DFT code's and VASP's sizes differed by over a quarter at 17 of 48 sites of Ni and 12 of 44 of Ir, against 4% of all others."], "caution": "Some of these results are doubtful; see the notes after them.", "structure": {"cell": {"a": 5.239, "c": 8.11}, "sites": [["Ca", "4f", "1/3", "2/3", 0.0642], ["Ni", "6h", 0.8326, 0.6652, 0.25], ["Ga", "2a", 0, 0, 0]], "relaxed_in": "r²SCAN", "starting_structure": "a calculated one from the Alexandria database"}, "values": {"sites": {"Ca": {"Vzz_1e21_V_per_m2": 0.22, "asymmetry": 0.0, "isotope": "43Ca", "quadrupole_coupling_size_MHz": 0.215, "highest_NQR_line_MHz": 0.046}, "Ni": {"Vzz_1e21_V_per_m2": -3.48, "asymmetry": 0.37, "isotope": "61Ni", "quadrupole_coupling_size_MHz": 13.6, "highest_NQR_line_MHz": 6.96}, "Ga": {"Vzz_1e21_V_per_m2": -4.51, "asymmetry": 0.0, "Vzz_axis": "along c", "isotope": "69Ga", "quadrupole_coupling_size_MHz": 18.6, "highest_NQR_line_MHz": 9.32}}}, "ground_state": {"method": "r²SCAN", "program": "our DFT code", "energy_above_hull_meV_per_atom": 46, "magnetic_order": "none"}, "notes_on_the_results": {"notes": ["By Löwdin's projections, Ga's p orbital along the axis of Vzz holds 0.94 electrons, and the two across it 0.87 each on average. These counts move charge from anions to cations, so they compare only between sites with like neighbours, and to about 0.03 electron. In our tests an imbalance of under 0.2 electron followed the gradient poorly.", "At Ca and Ni, a coarser mesh of k-points may change the gradient by up to a quarter, or by 0.04 × 10²¹ V/m² where it is small."]}, "run_times": {"this_property": ["Our DFT code, r²SCAN single point with electric field gradients (12 atoms, 1,152 k-points): 28 s on 16 vCPUs (Intel Xeon).", "Our DFT code, r²SCAN single point with electric field gradients (12 atoms, 600 k-points): 29 s on 4 vCPUs (Intel Xeon).", "Our DFT code, r²SCAN single point (12 atoms, 600 k-points): 44 s on 4 vCPUs (Intel Xeon).", "Together these used 12 vCPU-minutes."]}}